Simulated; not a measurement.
{"title": "The resistivity that dilute Cu adds to ZrSi2", "method": "Plane-wave PAW DFT in our DFT code, at 570 eV with a Fermi–Dirac smearing of 0.1 eV. In a small cell of 72 sites, r²SCAN relaxed each defect from one or more shaken starts with no symmetry, and the lowest end was searched for lower electronic and magnetic states in each functional but LAK, which is run without spin, and only where r²SCAN finds no moment. A moment that gains under 0.01 eV is dropped. That form, and up to two within 0.2 eV of it, were then relaxed with their symmetry held in a large cell of 216 sites at the crystal's own lattice, which chose between them. The resistivity is that of a lone defect in the infinite metal, to all orders in the large cell's self-consistent potential (on 3×3×3 k-points), and is averaged over its equivalent sites and orientations. One at.% is one defect for each 100 of the crystal's atoms. PBEsol, RPBE and LAK take the same structure, scaled to their own volume of the crystal. It's the cold, dilute limit, with no phonons, clusters or Kondo effect, and with no spin–orbit coupling unless that is named.", "our tests": "In our r²SCAN tests on about ten symmetric defects in six good metals, a denser mesh or a smearing of 0.04 eV changed the resistivity by at most 2%, and a cell of half the size by at most 4% (or 5% for one very weak scatterer). On 28 impurities' places, about twice as many fresh starts of the same kinds found nothing lower by more than about 0.01 eV, but other kinds of start often did. The functionals' spread is no bound on the error. Where H, B, C, N, O, F, P, S, Cl or Ar stands for a host atom, it was also searched from farther off that site. That found a lower form or pair at about one site in five, as their records say. Other guests had that search only in a few roomy hosts. About 600 of the searched sites also had a wider search in VASP, which led to a still lower form or pair at about 4% of them, so some of the rest probably have one too.", "lab check": "This method passed its lab check on elemental metals. The main method differed from the measured residual resistivities of 67 solutes and vacancies, in 12 elemental metals, by 30% on average, where our limit for passing is 35%. The 6 vacancies were off by a factor of 1.6 on average (5 too high), and the 12 solutes in cobalt by a factor of 1.6 on average (11 too low). The worst was a magnetic solute, too low by a factor of 4.9 in r²SCAN, but within a quarter in three other functionals. The main method differed from 6 less certain values, among them Ru's only two, by a factor of 2.3 on average. We found no measurement for Rh, Ir or a compound.", "host": {"formula": "ZrSi2", "structure": "C49", "space group": "Cmcm (63)", "a, b and c in r²SCAN, Å": [3.689, 14.871, 3.665]}, "defects": [{"defect": "Cu bound to a vacancy on the Zr site", "the added resistivity in the dilute limit, in µΩ·cm per at.%, as a mean over directions": {"r²SCAN": 40.4, "PBEsol": 39.8, "RPBE": 37.0, "LAK": 40.1}, "the methods' range, as % of their mean": 9, "that resistivity along each axis, in r²SCAN": {"a": 29.2, "b": 66.8, "c": 25.1}, "that resistivity from the small cell, in r²SCAN": {"relaxed": 43.0, "with the host's atoms left on their sites": 43.8}, "the relaxed defect, in r²SCAN": {"nearest atoms' distances from it, Å (and those of their sites in the perfect crystal)": ["1 Si at 2.24 (2.00)", "2 Si at 2.48 (2.49)", "2 Si at 2.51 (2.61)", "1 Si at 2.79 (2.90)"], "largest move of a host atom, Å": 0.25, "distance from the site's middle, Å": 0.83, "swelling of the crystal at a fixed number of sites, Å³, from the stress": -1.5, "Bader charge, e": -0.11, "host atoms' median Bader charges, e": {"Zr": 1.44}}, "search": {"starts": 1}}, {"defect": "Cu on the Si site 4c (number 1)", "the added resistivity in the dilute limit, in µΩ·cm per at.%, as a mean over directions": {"r²SCAN": 18.3, "PBEsol": 17.3, "RPBE": 17.6, "LAK": 19.0}, "the methods' range, as % of their mean": 9, "that resistivity along each axis, in r²SCAN": {"a": 14.5, "b": 29.6, "c": 10.7}, "that resistivity from the small cell, in r²SCAN": {"relaxed": 21.4, "with the host's atoms left on their sites": 22.5}, "the relaxed defect, in r²SCAN": {"nearest atoms' distances from it, Å (and those of their sites in the perfect crystal)": ["2 Si at 2.27 (2.38)", "4 Zr at 2.76 (2.73)"], "largest move of a host atom, Å": 0.12, "swelling of the crystal at a fixed number of sites, Å³, from the stress": 0.0, "Bader charge, e": -0.83, "host atoms' median Bader charges, e": {"Zr": 1.44}}, "search": {"starts": 1}, "doubts": ["Some of these results are doubtful; see the notes after them."], "notes_on_the_results": {"doubts": ["The small cell's value is 17% higher, so the large one's may not have converged."]}}, {"defect": "Cu on the Si site 4c (number 2)", "the added resistivity in the dilute limit, in µΩ·cm per at.%, as a mean over directions": {"r²SCAN": 21.2, "PBEsol": 19.1, "RPBE": 20.6, "LAK": 22.7}, "the methods' range, as % of their mean": 17, "that resistivity along each axis, in r²SCAN": {"a": 11.4, "b": 44.3, "c": 8.02}, "that resistivity from the small cell, in r²SCAN": {"relaxed": 24.3, "with the host's atoms left on their sites": 29.5}, "the relaxed defect, in r²SCAN": {"nearest atoms' distances from it, Å (and those of their sites in the perfect crystal)": ["4 Si at 2.52 (2.60)", "2 Zr at 2.88 (2.82)", "2 Zr at 2.89 (2.83)"], "largest move of a host atom, Å": 0.09, "swelling of the crystal at a fixed number of sites, Å³, from the stress": -1.8, "Bader charge, e": -0.37, "host atoms' median Bader charges, e": {"Zr": 1.44}}, "search": {"starts": 1}}], "where it sits": {"about": "Each place's energy over the lowest one's, in eV, with any host atom that it replaces returned to the crystal. Vibrations are left out, and this doesn't say how much dissolves. The energies depend on the host's chemical potentials, and are given at the two outer bounds, where one of its own point defects costs nothing. A compound that forms a second phase first can stop an eV or more short of either. A functional is left out if those defects lack it, or if in it they would form by themselves. A place that is lowest at both bounds is lowest at any composition, and otherwise these don't settle it.", "at the bound that is rich in Zr": {"bound to a vacancy on the Zr site": {"r²SCAN": 4.0, "PBEsol": 4.67, "RPBE": 3.81}, "on the Si site 4c (number 1)": {"r²SCAN": 0.0, "PBEsol": 0.01, "RPBE": 0.0}, "on the Si site 4c (number 2)": {"r²SCAN": 0.12, "PBEsol": 0.0, "RPBE": 0.02}}, "at the bound that is rich in Si": {"bound to a vacancy on the Zr site": {"r²SCAN": 0.0, "PBEsol": 0.0, "RPBE": 0.0}, "on the Si site 4c (number 1)": {"r²SCAN": 0.69, "PBEsol": 0.81, "RPBE": 0.62}, "on the Si site 4c (number 2)": {"r²SCAN": 0.81, "PBEsol": 0.8, "RPBE": 0.64}}, "halfway between those": {"bound to a vacancy on the Zr site": {"r²SCAN": 1.65, "PBEsol": 1.94, "RPBE": 1.59}, "on the Si site 4c (number 1)": {"r²SCAN": 0.0, "PBEsol": 0.01, "RPBE": 0.0}, "on the Si site 4c (number 2)": {"r²SCAN": 0.12, "PBEsol": 0.0, "RPBE": 0.02}}}, "series": ["The resistivity of Cu in place of an atom in conductors for wiring", "The resistivity of foreign atoms on the Zr site of ZrSi2", "The resistivity of foreign atoms on the Si site 4c (number 1) of ZrSi2", "The resistivity of foreign atoms on the Si site 4c (number 2) of ZrSi2"], "structures, in r²SCAN": {"crystal": {"primitive vectors, Å": [[0.0, 0.0, -3.6654], [-3.6887, 0.0, 0.0], [-1.8443, 7.4354, 0.0]], "atoms, Å": ["Zr -3.6887 1.575 -0.9164", "Zr -1.8443 5.8604 -2.7491", "Si -1.8443 0.7683 -2.7491", "Si -3.6887 6.6671 -0.9164", "Si -1.8443 3.7137 -0.9164", "Si -3.6887 3.7217 -2.7491"], "supercell, in primitive vectors": [[-3, 3, 0], [3, 3, 0], [-3, 1, -2]]}, "Cu bound to a vacancy on the Zr site": {"place in the crystal, Å": [-3.689, 1.575, -0.916], "nearest atoms, from there": ["Cu 0 0.572 0.599", "Si 1.736 -0.75 -1.785", "Si -1.736 -0.75 -1.785", "Si -1.765 -0.767 1.774", "Si 1.765 -0.767 1.774", "Si 0 2.047 -1.765", "Si 1.841 2.128 0.018", "Si -1.841 2.128 0.018", "Si 1.819 -2.308 -0.02", "Si -1.819 -2.308 -0.02", "Si 0 2.308 2.018", "Zr 0 -3.161 1.836", "Zr 0 -3.157 -1.854", "Zr 0 0.024 3.667", "Zr -3.683 -0.007 -0.006", "Zr 3.683 -0.007 -0.006", "Zr 0 -0.005 -3.688", "Si 1.842 2.129 -3.67", "Si -1.842 2.129 -3.67", "Si -3.685 2.137 -1.823", "Si 3.685 2.137 -1.823", "Si -3.692 2.145 1.83", "Si 3.692 2.145 1.83", "Si -1.866 2.152 3.696", "Si 1.866 2.152 3.696", "Si 1.843 -2.306 3.636", "Si -1.843 -2.306 3.636"]}, "Cu on the Si site 4c (number 1)": {"place in the crystal, Å": [-1.844, 0.768, -2.749], "nearest atoms, from there": ["Cu 0 -0.013 0", "Si 0 -1.422 1.784", "Si 0 -1.422 -1.784", "Zr 1.861 0.805 -1.863", "Zr -1.861 0.805 -1.863", "Zr -1.861 0.805 1.863", "Zr 1.861 0.805 1.863", "Zr 1.861 -2.357 0", "Zr -1.861 -2.357 0", "Si -1.829 2.919 0", "Si 1.829 2.919 0", "Si 0 2.921 -1.83", "Si 0 2.921 1.83", "Si -3.659 -0.006 0", "Si 3.659 -0.006 0", "Si 0 -0.008 -3.675", "Si 0 -0.008 3.675", "Si 3.687 -1.533 1.839", "Si -3.687 -1.533 1.839", "Si 3.687 -1.533 -1.839", "Si -3.687 -1.533 -1.839", "Si 0 -4.477 0", "Zr 1.834 -2.335 3.66", "Zr 1.834 -2.335 -3.66", "Zr -1.834 -2.335 -3.66", "Zr -1.834 -2.335 3.66"]}, "Cu on the Si site 4c (number 2)": {"place in the crystal, Å": [-1.844, 3.714, -0.916], "nearest atoms, from there": ["Cu 0 -0.007 0", "Si -1.788 0.01 -1.772", "Si 1.788 0.01 -1.772", "Si 1.788 0.01 1.772", "Si -1.788 0.01 1.772", "Zr -1.892 -2.175 0", "Zr 1.892 -2.175 0", "Zr 0 2.185 -1.882", "Zr 0 2.185 1.882", "Si 0 -2.861 -1.812", "Si 0 -2.861 1.812", "Si -1.814 2.864 0", "Si 1.814 2.864 0", "Si 0 0.003 -3.66", "Si 0 0.003 3.66", "Si -3.684 -0.006 0", "Si 3.684 -0.006 0", "Si 0 -4.441 0", "Zr 1.848 -2.138 -3.671", "Zr -1.848 -2.138 -3.671", "Zr 1.848 -2.138 3.671", "Zr -1.848 -2.138 3.671", "Zr -3.696 2.149 1.834", "Zr -3.696 2.149 -1.834", "Zr 3.696 2.149 -1.834", "Zr 3.696 2.149 1.834"]}}, "run_times": ["r²SCAN relaxation of the perfect crystal in our DFT code (6 atoms): 23 s on 8 vCPUs (AMD EPYC).", "r²SCAN relaxations from several starts, without symmetry, in our DFT code, 3 runs (72 atoms): 472 to 723 s each on 16 vCPUs (Intel Xeon, Intel Xeon 6975P-C).", "r²SCAN search for lower electronic states in our DFT code, 3 runs (72 atoms): 403 to 636 s each on 16 vCPUs (AMD EPYC, Intel Xeon 6975P-C).", "PBEsol stresses of the perfect crystal, for its volume, in our DFT code (6 atoms): 41 s on 8 vCPUs (AMD EPYC).", "PBEsol search for lower electronic states in our DFT code, 3 runs (72 atoms): 154 to 292 s each on 16 vCPUs (AMD EPYC, Intel Xeon, Intel Xeon 6975P-C).", "RPBE stresses of the perfect crystal, for its volume, in our DFT code (6 atoms): 40 s on 8 vCPUs (AMD EPYC).", "RPBE search for lower electronic states in our DFT code, 3 runs (72 atoms): 397 to 605 s each on 16 vCPUs (Intel Xeon).", "r²SCAN relaxation in our DFT code, 3 runs (216 atoms): 235 to 796 s each on 16 vCPUs (AMD EPYC, Intel Xeon Platinum 8375C).", "r²SCAN residual resistivity in our DFT code, 9 runs (72 to 216 atoms): 164 to 874 s each on 16 vCPUs (AMD EPYC, AMD EPYC 9755, Intel Xeon, Intel Xeon 6975P-C).", "PBEsol residual resistivity in our DFT code, 3 runs (216 atoms): 810 to 1,135 s each on 16 vCPUs (Intel Xeon, Intel Xeon 6975P-C).", "RPBE residual resistivity in our DFT code, 3 runs (216 atoms): 624 to 942 s each on 16 vCPUs (Intel Xeon 6975P-C).", "LAK stresses of the perfect crystal, for its volume, in our DFT code (6 atoms): 53 s on 8 vCPUs (AMD EPYC).", "LAK residual resistivity in our DFT code, 3 runs (216 atoms): 472 to 1,108 s each on 16 vCPUs (AMD EPYC, AMD EPYC 9755, Intel Xeon).", "r²SCAN single point on the perfect supercell in our DFT code, 2 runs (72 to 216 atoms): 11 to 47 s each on 16 vCPUs (AMD EPYC).", "PBEsol single point on the perfect supercell in our DFT code (216 atoms): 28 s on 16 vCPUs (AMD EPYC).", "RPBE single point on the perfect supercell in our DFT code (216 atoms): 35 s on 16 vCPUs (AMD EPYC).", "r²SCAN stresses of the perfect crystal, for its volume, in our DFT code (6 atoms): 48 s on 8 vCPUs (AMD EPYC)."]}